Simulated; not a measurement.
{"fragment": "RhCl3", "formula": "RhCl3", "covered_by": "H*, 12 in the cell, or 11.9 a nm²", "face": "RhAl(110)", "about": "Part of a network of reactions for the thermal atomic layer deposition of RhAl on itself. The slab was cut from the crystal at rev-vdW-DF2's lattice (a = 2.990 Å), and is 6.4 Å thick, with its lowest 50% of atoms held and Al and Rh outermost. In rev-vdW-DF2 it had the lowest surface energy of 8 endings of 5 low-index faces that aren't polar, each in its smallest cell, at chemical potentials midway between those of the film's equilibria with its two neighbouring solids. In rev-vdW-DF2's tests of this slab with Cl, CO and an adatom, a finer k-mesh than the energies' moved an energy of adsorption by up to 0.04 eV (2.3%), a wider cell (where the site was the same) by 0.009 eV (0.5%), and more held layers by 0.06 eV (3.7%), where the percentages are of those energies' mean size.", "method": "Plane-wave PAW DFT in our DFT code. rev-vdW-DF2 made the structures and vibrations, from starts that learned potentials proposed, and r²SCAN+rVV10, optB88-vdW and RPBE are single points on those structures. optB88-vdW is close kin to rev-vdW-DF2, so their agreement shows little. RPBE has no dispersion, so it binds large fragments too weakly, to the slab and to each other. A star marks what is adsorbed. Energies are electronic, with no zero-point energy unless they say so. PET-MAD ran with D3 dispersion. The slab is Al32Rh32, with its lowest 32 atoms held, in a cell of 1.01 nm² by 22.5 Å, with a dipole correction. Its k-mesh is 2×2 shifted for structures and 3×3 for energies, which are extrapolated from a Gaussian smearing of 0.2 eV. Each energy had a search for lower electronic states. rev-vdW-DF2's also tested for a magnet, and the other methods have spin only where it found one. In a bond or a structure the slab's atoms are marked (s) and the layer's (l), and z is from the slab's highest atom under the layer alone. Atoms count as bonded within 1.22 times the sum of their covalent radii plus 0.1 Å, and hollows of different stacking aren't told apart. Wavenumbers are with the slab held still, so by the reduced mass the stretch of a bond to one of its atoms is too low, by up to about half where that atom is much the lighter. The layer is held still too, so the stretch of a heavy atom's bond to one of its light atoms can be several times too low. The layer's copies are spectators, and whatever the equation names is added to them. Every structure has that same count, which stay whole on the slab but are arranged anew, and its energy is taken against the layer alone, as its own search arranged it, which needn't be the lowest way. What is added can squeeze the spectators into the rest of a small cell, which can cost more than on a wide face at this coverage. Only a metal atom that is added, bare or in a complex, may bond to spectators, and not if one of its ligands is their like. Any other bond to one counts as another species, and so as another step. Whether such a layer would form, or last at a process's temperature, isn't tested here.", "the_layer_alone_in_rev-vdW-DF2": {"copies_by_their_bonds": {"H to 1 Rh": 8, "H to 1 Al and 1 Rh": 4}}, "known_errors": ["Against 9 binding energies of H, O and small molecules on Ru, Rh and Ir, derived from measurements, the mean absolute error was 0.33 eV (29% of the mean size) in rev-vdW-DF2, 0.49 (43%) in r²SCAN+rVV10, 0.33 (29%) in optB88-vdW and 0.29 (25%) in RPBE. In rev-vdW-DF2, all of them were too strong. RPBE's error is mostly that of NH₃ and two alkanes, which it binds too weakly or not at all. In rev-vdW-DF2, 7 differences between them of over 0.2 eV (0.61 on average) were 25% off, and 100% had the right sign. So rev-vdW-DF2 missed our pass mark (0.2 eV and 25%, with differences under 50% off and 85% right in sign). Trends between faces are barely tested. No measured case had a halogen, a precursor or a large ligand, or was on Mo or a compound.", "In all 26 whole reactions that were checked against tabulated enthalpies (of metal halides, carbonyls and RuO₄), all four methods put the way from the gaseous precursor to the film too far uphill, by a mean 1.6 to 1.9 eV a molecule (47% to 57% of the mean size). Their spread doesn't show this error, and how it's shared among the steps is unknown.", "That check is of clean faces. Among spectators only two values were checked, water's binding among O on Ru and CO's barrier to burning among O on Rh (with 0.44 of a layer, against the measured 0.5), and the mean absolute error was 0.18 eV (20% of the mean size) in rev-vdW-DF2, 0.33 (37%) in r²SCAN+rVV10, 0.18 (21%) in optB88-vdW and 0.27 (30%) in RPBE. These are too few for a pass.", "A lower arrangement may exist. A fragment that is no step's reactant has seldom had such a start.", "Of 161 random states and tops on covered faces, a search twice as long from another seed found one lower by over 0.1 eV for 29 (18%), by 1.12 eV at most, and only a higher one for 25. It found one for 1 of the 2 that had none.", "In 14 random cases with no spin in the narrower cells, VASP's r²SCAN+rVV10 gave the saddles' heights over their two ends within 0.008 eV of this program's on average (1.0% of their mean size), and 0.04 eV at worst."], "search": "The learned potential PET-MAD relaxed 56 starts, and then 32 changes to the lowest. The starts brought the free molecule down onto the layer or into a hole in it, or took its poses from the clean face, so a lower form may lie behind a barrier. Some were set aside, as it broke up (18 starts); a spectator rose out of contact with the slab (1 start). Another learned potential relaxed the lowest again. DFT relaxed 5 of the proposed structures.", "reaction": "RhCl3(g) → RhCl3*", "its_energy_eV": {"covered": {"rev-vdW-DF2": -4.6, "r²SCAN+rVV10": -4.71, "optB88-vdW": -4.61, "RPBE": -2.98, "range": "1.73 eV, 41% of their mean size (0.11 eV without RPBE)", "signs": "agree"}, "clean": {"rev-vdW-DF2": -4.64, "r²SCAN+rVV10": -4.97, "optB88-vdW": -4.6, "RPBE": -3.01}}, "rise_from_the_clean_face_eV": {"rev-vdW-DF2": 0.04, "r²SCAN+rVV10": 0.26, "optB88-vdW": -0.01, "RPBE": 0.03, "range": "0.27 eV, of values near zero (0.27 eV without RPBE)", "signs": "too near zero to tell"}, "in_rev-vdW-DF2": {"bonded": "Rh to 1 Al and 2 Rh; Cl to 1 Al (×2); Cl to 2 Al; Rh to a spectator's H", "bonded_on_the_clean_face": "Rh to 2 Al and 1 Rh; Cl to 1 Rh; Cl to 1 Al and 1 Rh (×2)", "bonds_to_the_slab_Å": {"Rh1–Al(s)": [2.48], "Rh1–Rh(s)": [2.77, 2.91], "Cl2–Al(s)": [2.36], "Cl3–Al(s)": [2.43], "Cl4–Al(s)": [2.59, 2.84]}, "own_bonds_Å": {"Rh1–Cl2": 2.6, "Rh1–Cl3": 2.32, "Rh1–Cl4": 2.34}, "bader_charge_e": -1.76, "bader_charges_e": {"Rh1": 0.08, "Cl2": -0.69, "Cl3": -0.59, "Cl4": -0.56}, "work_function_eV": {"the_layer_alone": 4.74, "with_it": 5.17}, "to_the_nearest_spectators_Å": ["Rh1–H(l) 1.63", "Cl2–H(l) 2.40", "Cl3–H(l) 2.58"], "structure_Å": "Rh1 0.00 0.00 2.03; Cl2 2.14 1.34 2.67; Cl3 -1.28 1.91 2.34; Cl4 0.63 -2.25 2.19; Al(s) 1.15 -0.62 -0.08; Rh(s) 0.26 1.77 -0.26; Rh(s) -1.50 -0.60 -0.22; Al(s) 2.79 1.72 0.44; Al(s) -2.31 1.79 0.14; Al(s) -0.57 -3.05 0.04; H(l) -1.44 -0.67 1.64; H(l) 2.87 -0.36 1.13; H(l) -2.15 4.02 1.15"}, "doubts": ["Some of these results are doubtful; see the notes after them."], "notes_on_the_results": {"doubts": ["On PET-MAD 18 of 56 starts of RhCl3* broke up, so it may split where it reaches the slab, as most of those starts put it in a ready hole in the layer. Its state is only the lowest that stayed whole.", "In rev-vdW-DF2 3 of 6 starts of RhCl3* on the clean face didn't stay as they were. The lowest of those became RhCl2* + Cl*, 0.70 eV below the given state, which may be short-lived.", "On PET-MAD 102 of 112 starts of RhCl3* on the clean face broke up, so it may split as it lands. Its state is only the lowest that stayed whole."]}, "run_times": ["a search for a fragment's layers with the learned potential PET-MAD (88 atoms): 1,037 s on 16 vCPUs (AMD EPYC).", "anneals by molecular dynamics, and relaxations with a learned potential, and not DFT (76 atoms): 108 s on one shared H100.", "relaxations with a learned potential, and not DFT, 2 runs (76 to 80 atoms): 1 s each on one shared H100.", "rev-vdW-DF2 relaxation of a slab in our DFT code, 10 runs (76 to 80 atoms): 35 to 230 s each on 16 vCPUs (AMD EPYC, Intel Xeon).", "rev-vdW-DF2 single point on a slab in our DFT code, with a search for lower electronic states, 7 runs (76 to 80 atoms): 25 to 616 s each on 16 vCPUs (AMD EPYC, Intel Xeon).", "a search for a fragment's poses with the learned potential PET-MAD (68 atoms): 1,139 s on 16 vCPUs (Intel Xeon).", "a search for a fragment's poses among spectators with the learned potential PET-MAD (80 atoms): 470 s on 16 vCPUs (AMD EPYC).", "r²SCAN+rVV10 single point on a slab in our DFT code, with a search for lower electronic states, 4 runs (76 to 80 atoms): 80 to 447 s each on 16 vCPUs (AMD EPYC).", "optB88-vdW single point on a slab in our DFT code, with a search for lower electronic states, 4 runs (76 to 80 atoms): 39 to 624 s each on 16 vCPUs (AMD EPYC, Intel Xeon).", "RPBE single point on a slab in our DFT code, with a search for lower electronic states, 4 runs (76 to 80 atoms): 32 to 322 s each on 16 vCPUs (AMD EPYC, Intel Xeon).", "rev-vdW-DF2 force constants of an adsorbate by finite differences in our DFT code (80 atoms): 315 s on 16 vCPUs (Intel Xeon).", "rev-vdW-DF2 relaxation with a molecule's height held in our DFT code, with the learned potential PET-MAD choosing the steps (80 atoms): 304 s on 16 vCPUs (Intel Xeon)."]}